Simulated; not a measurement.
{"formula": "Re", "space_group": "P6_3/mmc", "property": "relaxed structure and ground state", "method": {"name": "vdW-DF2", "program": "VASP 6.6.1", "in_general": "The crystal is relaxed with density functional theory in VASP, a plane-wave PAW code, using vdW-DF2, a nonlocal van der Waals functional, with spin. DFT starts from a learned potential's guess (PET-MAD or PET-OMat) where that lies near the starting structure, and from the starting structure too where the guess goes far. A few collinear magnetic orders are tried wherever a moment survives, and the relaxation keeps the starting symmetry unless such an order lowers it. All this is at 0 K, for perfectly ordered crystals, without zero-point energy, spin–orbit coupling or a Hubbard U. VASP gives the energies, forces and stresses, and our own optimiser moves the atoms and the cell, with the stress corrected for the finite cutoff."}, "values": {"volume_Å3_per_atom": 15.94, "density_g_per_cm3": 19.39, "formation_energy_eV_per_atom": 0.0, "band_gap_eV": 0.0, "magnetic_order": "none"}, "structure": {"cell": {"a": 2.837, "c": 4.574}, "sites": [["Re", "2c", "1/3", "2/3", 0.25]], "relaxed_in": "vdW-DF2", "starting_structure": "a measured one from the Crystallography Open Database", "before_relaxation": {"space_group": "P6_3/mmc", "cell": {"a": 2.761, "c": 4.458}, "sites": [["Re", "2c", "1/3", "2/3", 0.25]]}}, "measured": ["Measured at an unlisted temperature: a = 2.761 Å and c = 4.458 Å (Wyckoff, Crystal Structures, volume 1, 1963; COD 9008512). The relaxed volume is 8.3% larger."], "notes_on_the_results": {"notes": ["Relaxed Re: space group P6_3/mmc, 2 atoms in the primitive cell, 15.94 Å³ per atom, 19.39 g/cm³", "Neighbours: Re has 12 Re (6 at 2.81 and 6 at 2.84 Å) [anticuboctahedron].", "Formation energy: 0.000 eV per atom, from hcp Re (space group P6_3/mmc).", "Magnetism: no moments. No lower state came from starting with parallel or opposed spins.", "Band gap (vdW-DF2): none, so it is a metal. The density of states at the Fermi level, averaged over about 0.1 eV, is 0.90 per eV per atom."]}, "run_times": {"this_calculation": ["VASP, vdW-DF2 single point, 7 runs (light settings): from 14 s (2 atoms, 1,764 k-points) to 71 s (4 atoms, 882 k-points, spin-polarised) on 16 vCPUs, summing to 4.2 min.", "The learned potential PET-OMat, finite-difference Hessian to precondition DFT's relaxation, 2 runs (2 atoms): 10 to 11 s each on 4 vCPUs (AMD EPYC).", "VASP, vdW-DF2 relaxation, 2 runs (2 atoms): 1.8 min (4,332 k-points, 3 steps) and 2.0 min (1,764 k-points, 5 steps) on 16 vCPUs.", "VASP, vdW-DF2 single point with band energies (2 atoms, 1,764 k-points, bands at 300 k-points): 45 s on 16 vCPUs (AMD EPYC).", "Together these used 2.4 vCPU-hours."]}}